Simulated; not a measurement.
{"subject": "SnO₂ with Mo on 6.25% of the Sn sites (1.7×10²¹ cm⁻³)", "series": ["Dopants on 6.25% of the Sn sites of SnO₂ (1.7×10²¹ cm⁻³)", "Mo on Sn in SnO₂"], "host": {"name": "SnO₂", "space_group": "P4_2/mnm", "conventional_vectors_ang": {"a": [4.759, 0.0, 0.0], "b": [0.0, 4.759, 0.0], "c": [0.0, 0.0, 3.201]}, "about": "Its lattice was relaxed beforehand in our DFT code, with r²SCAN.", "conduction_edge_at": "Γ", "valence_edge_at": "Γ"}, "cell": {"about": "One neutral dopant in a periodic cell with the undoped lattice, so the dopants form an ordered array, all of them substitutional, with no pairs, clusters or compensating defects. It doesn't show whether so much can be dissolved, or how much of it would be active in a real sample. In particular, one neutral dopant can't form a negative DX centre by taking another's electron.", "formula": "Sn15O32Mo", "nearest_dopants_apart_ang": 9.3, "vectors_ang": [[4.759, 4.759, 6.402], [-4.759, 4.759, -6.402], [-4.759, -4.759, 6.402]]}, "structure": {"method": "r²SCAN in VASP 6.6.1 (our patched build), on a k-mesh of 3×3×3, through Γ, with our own optimiser. PBEsol first relaxed 6 starts with no symmetry in a cell of 72 atoms: the dopant on its site, with its neighbours moved out or in, with a bond broken in either of two ways, and shaken. r²SCAN then relaxed the lowest few there, each with the symmetry that it nearly had, and the best once more with no symmetry and a bond stretched. That search was repeated in a cell of 48 atoms, where free electrons cost more, and its best form, if new, was tried too. The lowest, and up to five others that might be lower at this concentration, were then relaxed in this cell. A form with less symmetry is taken only if it's lower by about 0.03 eV. In r²SCAN, a dopant whose valence differs from the replaced atom's began with a moment, and unless one is given lost it, or was lower without it. A hybrid's own relaxation, which wasn't run, might trap a carrier that this leaves free. On a k-mesh of 5×5×5, through Γ, the best form's forces were large, so it was relaxed again there.", "known_error": "The search can miss a lower form for a dopant with two or more spare electrons. ", "site": "Sn site, beside 6 O", "point_group": "mmm", "keeps_the_site's_symmetry": true, "dopant's_move_ang": 0.0, "bonds_ang": ["O 2.008", "O 2.008", "O 2.048", "O 2.048", "O 2.048", "O 2.048"], "moment_bohr_magnetons": 1.98, "the_replaced_atom's_bonds_ang": ["O 2.058", "O 2.058", "O 2.067", "O 2.067", "O 2.067", "O 2.067"], "atoms_near_the_dopant_ang": ["Mo 0.000 0.000 0.000", "O 1.420 1.420 0.000", "O -1.420 -1.420 0.000", "O -0.917 0.918 1.585", "O 0.918 -0.918 -1.585", "O 0.918 -0.917 1.585", "O -0.918 0.917 -1.585", "Sn 0.000 0.000 3.199", "Sn 0.000 0.000 -3.199", "O -3.312 1.460 0.000", "O -1.460 3.312 0.000", "O 1.460 -3.312 0.000", "O 3.312 -1.460 0.000", "Sn 2.373 2.373 1.602", "Sn -2.373 -2.373 -1.602", "Sn -2.373 -2.373 1.602", "Sn 2.373 2.373 -1.602", "Sn -2.375 2.375 1.598", "Sn 2.375 -2.375 -1.598", "Sn 2.375 -2.375 1.598", "Sn -2.375 2.375 -1.598", "O 1.456 1.456 3.205", "O -1.456 -1.456 -3.205", "O 1.456 1.456 -3.205", "O -1.456 -1.456 3.205"]}, "lattice_strain": {"method": "r²SCAN in VASP 6.6.1 (our patched build): the doped cell's stress, less the undoped cell's and corrected for the plane waves' cutoff and the forces left on its atoms, over the host's stiffness. This is the strain that would free the cell, to first order, averaged over the dopant's orientations. It includes the free carriers' own effect. The bands below are at the undoped lattice, and the gap's further change is the undoped host's under this strain, in r²SCAN.", "known_error": "Against measured lattices, for 17 dopants in Si, Ge, diamond, GaAs, GaSb and two oxides, the median error in the strain over the dopants' density was 0.25 Å³, or 9%, with every sign right, which passed our check. In those oxides, Nb's in SrTiO₃ was 1% too large, and Sn's in In₂O₃ 37% too small. It has no layered host. ", "mean_linear_strain_percent": -0.078, "by_axis_percent": {"across c": -0.137, "along c": 0.04}, "linear_strain_over_the_dopants'_density_ang3": -0.45, "gap's_further_change_eV": 0.022}, "bands": {"method": "Each method is a self-consistent run in VASP 6.6.1 (our patched build) on the structure above, with a Gaussian smearing of 0.08 eV and no spin–orbit coupling. Our own script unfolds its orbitals by projecting them on the host's Bloch states. A doped cell's band edge is where most of the weight of the host's edge state has gone, so the dopant's own states may lie in the gap beyond it. Where the dopant splits degenerate states, an edge or valley is the mean of those that fold onto one k-point of the cell. Changes are from the same cell with no dopant, and an edge's own shift is against the mean potential at the cores of the host's atoms beyond the dopant's neighbours. A share on an atom is that of the weight within all the atoms' spheres. Carriers count as free where over half of their orbital (or 35%, if that gives a whole number of them) lies on the host's few states nearest the edge, or nearly all on its nearest dozen, and the edge itself holds some. Two filled orbitals that share one such state evenly count as one. The plane waves reach 430 eV, with the PAW files Mo_sv, O_GW and Sn_d. The undoped host's Fermi surface for that many carriers comes from fine k-meshes of its primitive cell, in the same method, at 0 K, and gives the rigid bands' values. The unfolded band's shift and slope at one pair of k-points then give the values with the dopant, and those with the same carriers in a uniform background in its place. Those points lie away from the array's Bragg planes, on HSE06's surface for the nearest of 0.5, 1, 2 or 3 carriers in the cell. An ordered array also slows an orbital just by mixing in the host's states that it folds nearby, as a random alloy wouldn't. So the slope is divided by that which the same mixture of up to 14 of the nearest would have in the rigid bands. The Fermi level and the edges keep the array's repulsion between those states, except among nearly level ones, whose mean is taken. The optical mass is ne²/ε₀ωp², with ωp unscreened, so a measured plasma edge lies lower by about √ε∞. It has no enhancement by phonons. None of these functionals has the carriers' dynamical screening, which narrows a real doped crystal's gap, and only the hybrid has part of their exchange. The absorption edge is the lowest vertical transition that the carriers don't block, whether or not it's allowed, with no excitons or band tails. The band that holds no carriers is taken to shift as its edge does. The array folds host states near the conduction edge onto each other, and the dopant's self-consistent potential mixes them. The scattering potential is the root-mean-square matrix element between those that first become nearly level, about 1.90 eV from the edge and 0.82 Å⁻¹ apart, times the cell's volume. Where a second band is nearly level at the same wavevector, the mean includes the element with it too, which may be zero by symmetry. In the Born approximation the rate of scattering between them goes as its square. It isn't a mobility, and says nothing of scattering between other states. It's left out where the dopant mixes them strongly with further levels. Levels are from the doped cell's valence edge, and their ranges are over the k-points that were run. The dopant's own are the states with over a quarter of their weight on it, within the energies that were looked at.", "known_error": "The masses missed our check against measured plasma energies: for 10 pairs of host and dopant, HSE06's median error was 32%, and the meta-GGAs' 19 to 34%. In HSE06, Mo in In₂O₃ got no mass, and counts as a miss. P in Ge was within 1%, Sn in In₂O₃ about 10% too light, C in GaAs 45% too heavy, and Nb in SrTiO₃ 65% too light. Two labs' masses for Al in ZnO themselves differ by a factor of 1.8. The rise of the absorption edge, or of the Fermi level over the valence edge, missed our check: for 10 donors in oxides and GaN, HSE06's was always above the measured one, by a median of 0.24 eV, or 82%, and the meta-GGAs' by 0.23 to 0.29 eV. It had the right order in 39 of the 41 pairs of one lab's samples that differ by over 0.05 eV. The gap's narrowing by carriers missed our check: for Si in β-Ga₂O₃ and Zn in GaAs, HSE06 gave only about 12% of that inferred from measurements, and the meta-GGAs about 5%. Which of a dopant's carriers are bound, and its own levels, weren't checked against measurements, and one dopant in a cell can't be a mixture of charge states. Mo on 6.25% of In₂O₃'s In sites has no free electrons here in HSE06, though measured Mo-doped films have 2 to 5×10²⁰ cm⁻³. In our tests on F in ZnO and Al in Si, a cutoff of 620 eV with finer grids moved the meta-GGAs' change of gap, Fermi level and mass by at most 1%. For Al in 54 atoms of Si, a finer k-mesh moved HSE06's by 3%, 1% and under 1%. The array's shape matters. For 147 dopants in two shapes of cell, scaled to one concentration, r²SCAN's change of gap differed by a median of 0.012 eV (28% of it), and for one in ten by over 0.04 eV, or more than its own size. Between two shapes of cell, for 120 donors and acceptors in r²SCAN, the dopant's effect on the Fermi level differed by a median of 0.006 eV (2% of its depth), and for one in ten by over 0.04 eV (9%). Its effect on the mass differed by under 4% of the mass for nine in ten. ", "HSE06, a screened hybrid": {"k_mesh": "2×2×2, shifted off Γ", "spin": "It was started with a moment, and the array's moments are all parallel. An edge's level is the two spins' mean.", "outcome": "It gives no free carriers.", "moment_bohr_magnetons": {"cell": 2.0, "in_the_dopant's_sphere": 1.71, "in_its_neighbours'": 0.01}, "undoped_gap_eV": 2.827, "gap_change_eV": 0.214, "conduction_edge": {"shift_eV": 0.23, "weight_kept_percent": 94, "on_the_dopant_percent": 1.2, "minority_spin_over_majority_eV": 0.019}, "valence_edge": {"shift_eV": 0.016, "weight_kept_percent": 100, "on_the_dopant_percent": 0.0, "minority_spin_over_majority_eV": 0.012}, "gap_between_the_cell's_filled_and_empty_bands_at_the_k_points_run_eV": 0.85, "conduction_band_at_the_level_that_one_electron_for_each_dopant_would_reach": {"slope_over_the_undoped_band's": 0.94, "with_only_the_seven_nearest_put_down_to_the_array": 0.93, "with_the_array's_own_slowing": 0.89, "weight_kept_percent": 90, "on_the_dopant_percent": 2.4, "mostly_in_its_shell": "d", "on_the_replaced_atom_when_undoped_percent": 3.3}, "scattering_potential_for_electrons_eV_ang3": 54.0, "impurity_bands_in_the_gap": [{"spin": "majority", "mean_eV": 1.29, "range_eV": [1.2, 1.35], "filled_percent": 100, "on_the_dopant_percent": 75, "on_its_neighbours_percent": 9, "can_hold_electrons": 1}, {"spin": "majority", "mean_eV": 2.12, "range_eV": [2.1, 2.18], "filled_percent": 100, "on_the_dopant_percent": 70, "on_its_neighbours_percent": 21, "can_hold_electrons": 1}], "dopant's_own_levels": [{"shell": "d", "lies": "in the gap", "spin": "majority", "mean_eV": 1.29, "range_eV": [1.28, 1.3], "filled_percent": 100, "on_the_dopant_percent": 75}, {"shell": "d", "lies": "in the gap", "spin": "majority", "mean_eV": 2.12, "range_eV": [2.1, 2.14], "filled_percent": 100, "on_the_dopant_percent": 70}, {"shell": "d", "lies": "in the conduction band", "spin": "majority", "mean_eV": 4.26, "range_eV": [4.16, 4.35], "filled_percent": 0, "on_the_dopant_percent": 60}, {"shell": "d", "lies": "in the conduction band", "spin": "minority", "mean_eV": 5.08, "range_eV": [4.94, 5.18], "filled_percent": 0, "on_the_dopant_percent": 76}, {"shell": "d", "lies": "in the conduction band", "spin": "minority", "mean_eV": 5.66, "range_eV": [5.56, 5.84], "filled_percent": 0, "on_the_dopant_percent": 61}], "energies_looked_at_eV": [-1.2, 6.5], "notes": ["The cell's own gap is narrower than that between these edges, since other states lie between them."]}, "r²SCAN, a meta-GGA": {"k_mesh": "5×5×5, through Γ", "spin": "It was started with a moment, and the array's moments are all parallel. An edge's level is the two spins' mean.", "outcome": "States that aren't host-like lie at the Fermi level and pin it, so each dopant gives about 0.03 free electrons to the host's conduction band, or 5.2×10¹⁹ cm⁻³. That is our estimate of what the band holds once it has one Fermi level with those states, whose own levels are held fixed. The run's coarse k-mesh counts 0.02. It's more sensitive still to the dopant's bonds, which are r²SCAN's in every method. ", "moment_bohr_magnetons": {"cell": 1.98, "in_the_dopant's_sphere": 1.66, "in_its_neighbours'": 0.02}, "undoped_gap_eV": 1.787, "gap_change_eV": 0.226, "conduction_edge": {"shift_eV": 0.223, "weight_kept_percent": 93, "on_the_dopant_percent": 1.5, "minority_spin_over_majority_eV": 0.019}, "valence_edge": {"shift_eV": -0.003, "weight_kept_percent": 100, "on_the_dopant_percent": 0.0, "minority_spin_over_majority_eV": 0.009}, "free_electrons": {"with_the_dopant": {"fermi_level_above_the_conduction_edge_eV": 0.198, "fermi_level_above_the_valence_edge_eV": 2.212, "absorption_edge's_rise_eV": 0.446}, "undoped_with_rigid_bands": {"fermi_level_above_the_conduction_edge_eV": 0.218, "absorption_edge's_rise_eV": 0.245, "optical_mass_in_electron_masses": 0.246, "optical_mass_by_axis": {"across c": 0.262, "along c": 0.22}, "unscreened_plasma_energy_eV": 0.538, "states_at_the_fermi_level_per_eV_cm3": 3.8e+20}, "rigid_bands'_change_with_spin_orbit_coupling": {"fermi_level's_depth_eV": 0.0, "optical_mass_percent": 0}}, "conduction_band_at_the_level_that_one_electron_for_each_dopant_would_reach": {"slope_over_the_undoped_band's": 0.92, "with_only_the_seven_nearest_put_down_to_the_array": 0.91, "with_the_array's_own_slowing": 0.87, "weight_kept_percent": 86, "on_the_dopant_percent": 4.3, "mostly_in_its_shell": "d", "on_the_replaced_atom_when_undoped_percent": 3.2}, "impurity_bands_in_the_gap": [{"spin": "majority", "mean_eV": 1.3, "range_eV": [1.21, 1.36], "filled_percent": 100, "on_the_dopant_percent": 76, "on_its_neighbours_percent": 8, "can_hold_electrons": 1}], "dopant's_own_levels": [{"shell": "d", "lies": "in the gap", "spin": "majority", "mean_eV": 1.3, "range_eV": [1.21, 1.36], "filled_percent": 100, "on_the_dopant_percent": 76}, {"shell": "d", "lies": "in the conduction band", "spin": "majority", "mean_eV": 2.17, "range_eV": [2.13, 2.21], "filled_percent": 98, "on_the_dopant_percent": 71}, {"shell": "d", "lies": "in the conduction band", "spin": "majority", "mean_eV": 2.89, "range_eV": [2.87, 2.94], "filled_percent": 0, "on_the_dopant_percent": 76}, {"shell": "d", "lies": "in the conduction band", "spin": "minority", "mean_eV": 3.96, "range_eV": [3.53, 4.74], "filled_percent": 0, "on_the_dopant_percent": 68}], "energies_looked_at_eV": [-1.2, 5.5], "notes": ["The sampled k-points lie too far beyond this Fermi surface to give a mass with the dopant."]}, "TASK, a meta-GGA made for band gaps": {"k_mesh": "5×5×5, through Γ", "spin": "It was started with a moment, and the array's moments are all parallel. An edge's level is the two spins' mean.", "outcome": "It gives no free carriers.", "moment_bohr_magnetons": {"cell": 2.0, "in_the_dopant's_sphere": 1.81, "in_its_neighbours'": -0.12}, "undoped_gap_eV": 2.658, "gap_change_eV": 0.217, "conduction_edge": {"shift_eV": 0.219, "weight_kept_percent": 94, "on_the_dopant_percent": 1.1, "minority_spin_over_majority_eV": 0.037}, "valence_edge": {"shift_eV": 0.001, "weight_kept_percent": 100, "on_the_dopant_percent": 0.0, "minority_spin_over_majority_eV": -0.004}, "gap_between_the_cell's_filled_and_empty_bands_at_the_k_points_run_eV": 0.337, "conduction_band_at_the_level_that_one_electron_for_each_dopant_would_reach": {"slope_over_the_undoped_band's": 0.9, "with_only_the_seven_nearest_put_down_to_the_array": 0.89, "with_the_array's_own_slowing": 0.84, "weight_kept_percent": 84, "on_the_dopant_percent": 5.8, "mostly_in_its_shell": "d", "on_the_replaced_atom_when_undoped_percent": 3.3}, "impurity_bands_in_the_gap": [{"spin": "majority", "mean_eV": 1.57, "range_eV": [1.5, 1.63], "filled_percent": 100, "on_the_dopant_percent": 77, "on_its_neighbours_percent": 8, "can_hold_electrons": 1}, {"spin": "majority", "mean_eV": 2.47, "range_eV": [2.44, 2.52], "filled_percent": 100, "on_the_dopant_percent": 72, "on_its_neighbours_percent": 19, "can_hold_electrons": 1}], "dopant's_own_levels": [{"shell": "d", "lies": "in the gap", "spin": "majority", "mean_eV": 1.57, "range_eV": [1.5, 1.63], "filled_percent": 100, "on_the_dopant_percent": 77}, {"shell": "d", "lies": "in the gap", "spin": "majority", "mean_eV": 2.47, "range_eV": [2.44, 2.52], "filled_percent": 100, "on_the_dopant_percent": 72}, {"shell": "d", "lies": "in the conduction band", "spin": "majority", "mean_eV": 3.0, "range_eV": [2.98, 3.02], "filled_percent": 0, "on_the_dopant_percent": 77}, {"shell": "d", "lies": "in the conduction band", "spin": "minority", "mean_eV": 4.73, "range_eV": [4.34, 5.49], "filled_percent": 0, "on_the_dopant_percent": 70}, {"shell": "d", "lies": "in the conduction band", "spin": "majority", "mean_eV": 6.23, "range_eV": [5.86, 6.4], "filled_percent": 0, "on_the_dopant_percent": 42}], "energies_looked_at_eV": [-1.2, 6.4], "notes": ["The cell's own gap is narrower than that between these edges, since other states lie between them."]}, "LAK, a meta-GGA made for gaps and bonding": {"k_mesh": "5×5×5, through Γ", "spin": "It was started with a moment, and the array's moments are all parallel. An edge's level is the two spins' mean.", "outcome": "It gives no free carriers.", "moment_bohr_magnetons": {"cell": 2.0, "in_the_dopant's_sphere": 1.71, "in_its_neighbours'": 0.03}, "undoped_gap_eV": 2.191, "gap_change_eV": 0.214, "conduction_edge": {"shift_eV": 0.219, "weight_kept_percent": 94, "on_the_dopant_percent": 1.2, "minority_spin_over_majority_eV": 0.016}, "valence_edge": {"shift_eV": 0.005, "weight_kept_percent": 100, "on_the_dopant_percent": 0.0, "minority_spin_over_majority_eV": 0.009}, "gap_between_the_cell's_filled_and_empty_bands_at_the_k_points_run_eV": 0.24, "conduction_band_at_the_level_that_one_electron_for_each_dopant_would_reach": {"slope_over_the_undoped_band's": 0.91, "with_only_the_seven_nearest_put_down_to_the_array": 0.9, "with_the_array's_own_slowing": 0.85, "weight_kept_percent": 83, "on_the_dopant_percent": 5.8, "mostly_in_its_shell": "d", "on_the_replaced_atom_when_undoped_percent": 3.4}, "impurity_bands_in_the_gap": [{"spin": "majority", "mean_eV": 1.23, "range_eV": [1.16, 1.29], "filled_percent": 100, "on_the_dopant_percent": 77, "on_its_neighbours_percent": 9, "can_hold_electrons": 1}, {"spin": "majority", "mean_eV": 2.11, "range_eV": [2.07, 2.16], "filled_percent": 100, "on_the_dopant_percent": 71, "on_its_neighbours_percent": 19, "can_hold_electrons": 1}], "dopant's_own_levels": [{"shell": "d", "lies": "in the gap", "spin": "majority", "mean_eV": 1.23, "range_eV": [1.16, 1.29], "filled_percent": 100, "on_the_dopant_percent": 77}, {"shell": "d", "lies": "in the gap", "spin": "majority", "mean_eV": 2.11, "range_eV": [2.07, 2.16], "filled_percent": 100, "on_the_dopant_percent": 71}, {"shell": "d", "lies": "in the conduction band", "spin": "majority", "mean_eV": 2.96, "range_eV": [2.94, 2.99], "filled_percent": 0, "on_the_dopant_percent": 78}, {"shell": "d", "lies": "in the conduction band", "spin": "minority", "mean_eV": 4.24, "range_eV": [3.86, 5.08], "filled_percent": 0, "on_the_dopant_percent": 70}], "energies_looked_at_eV": [-1.2, 5.9], "notes": ["The cell's own gap is narrower than that between these edges, since other states lie between them."]}, "agreement": "The methods disagree on the number of free carriers. At the undoped lattice the gap widens in HSE06, r²SCAN, TASK and LAK."}, "run_times": ["PBEsol relaxation of a doped cell in VASP, 6 runs (72 atoms): 335 to 1,190 s each on 16 vCPUs (AMD EPYC, Intel Xeon).", "r²SCAN relaxation of a doped cell in VASP, 9 runs (48 to 72 atoms): 1,056 to 6,977 s each on 32 vCPUs (AMD EPYC, Intel Xeon).", "PBEsol relaxation of a doped cell in VASP, 6 runs (48 atoms): 335 to 655 s each on 8 vCPUs (AMD EPYC, Intel Xeon).", "r²SCAN stress of the doped cell in VASP, 2 runs (48 atoms): 1,378 to 1,784 s each on 32 vCPUs (AMD EPYC).", "r²SCAN stress of the undoped cell in VASP (48 atoms): 475 s on 32 vCPUs (AMD EPYC).", "r²SCAN bands of the doped cell in VASP (48 atoms): 1,106 s on 32 vCPUs (Intel Xeon).", "r²SCAN bands of the undoped cell in VASP (48 atoms): 468 s on 32 vCPUs (AMD EPYC).", "TASK bands of the doped cell in VASP (48 atoms): 1,332 s on 32 vCPUs (AMD EPYC).", "TASK bands of the undoped cell in VASP (48 atoms): 448 s on 32 vCPUs (AMD EPYC).", "LAK bands of the doped cell in VASP (48 atoms): 1,030 s on 32 vCPUs (AMD EPYC).", "LAK bands of the undoped cell in VASP (48 atoms): 436 s on 32 vCPUs (AMD EPYC).", "HSE06 bands of the doped cell in VASP (48 atoms): 4,427 s on 32 vCPUs (AMD EPYC).", "HSE06 bands of the undoped cell in VASP (48 atoms): 1,456 s on 32 vCPUs (Intel Xeon)."]}